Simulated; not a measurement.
{"material": "P-3m1 PtSe₂(0001) on Fm-3m SrTe(100)", "family": "metals on semiconductors and insulators", "design": {"substrate": "SrTe", "film": "PtSe2", "fit": 1}, "method": "One abrupt interface between two stoichiometric slabs in vacuum, at 0 K, with the film strained to the substrate. Indices are on the axes of each space group's standard setting. Each crystal was relaxed beforehand in r²SCAN+rVV10 in VASP. The learned potential PET-MAD ranked its faces and endings, and with D3 chose the arrangement, and but for magnetic metals and some other magnets set the film's thinning and inner displacements and each slab's far face, which DFT holds as they are. r²SCAN+rVV10 in our DFT code (PAW, 480 eV, dipole correction) relaxed up to 6 Å on each side of the interface, and the same atoms of each slab alone, for up to three pairs of endings. The values are those of the pair with the highest work of separation less the cost of its two cuts, which is the potential's less what the bare slabs gain in DFT. Band edges are those of the unstrained bulk crystals in HSE06, plus any spin–orbit shift from r²SCAN in VASP, lined up by the atoms' potentials in each slab's middle, and followed to the interface along any field there.", "check_against_measurements": {"summary": "The barriers were compared with published measurements on 249 pairs, whatever face was measured and with a pair's two barriers related by its measured gap, and were 0.45 eV off for electrons and 0.53 for holes (root mean square), with the largest misses on wide gaps. Their differences between two substrates under one metal beat predicting none, though for electrons only narrowly without the gaps of over 5 eV, but those between two metals on one substrate didn't: they were 0.44 eV off against 0.38, though 70% of those measured at 0.2 eV or more had the right sign. The works were compared with those of 62 pairs, mostly from liquid drops on ceramics or glass and then raised by 28% (the median by which the solid metals' calculated surface energies exceed their liquids' measured surface tensions), and were 0.76 J/m² too high on average, most of all on nitrides, SiC and diamond, and their differences were worse than predicting none (1.04 against 0.54 J/m²). The dipole is unchecked. Where two metals' barriers were calculated to differ by 0.65 eV or more, the measured difference was typically a third of that, so a ranking of metals is the calculation's, and may not hold in real contacts. The 25 electron barriers that were calculated at 0.6 eV or less, with 1.5 eV or more for holes, were 0.5 eV too low on average. About a fifth of the library was added after this comparison: most of its magnets, ordered alloys and semimetals, every crystal of over 24 atoms, and those with Pr, Nd or a noble gas. Eleven electron barriers with those metals, seven of them Cr's, were then 0.77 eV off, or 0.43 without Cr on BN, which was 2.2 eV too low. Three more were stopped unfinished.", "properties": {"electron barrier": {"bar": "missed, with an error in a change of substrate of 0.63 eV, against a bar of 0.40 and 1.31 for predicting no change", "least_change_taken_as_resolved": "0.65 eV"}, "hole barrier": {"bar": "missed, with an error in a change of substrate of 0.80 eV, against a bar of 0.40 and 1.71 for predicting no change", "least_change_taken_as_resolved": "0.8 eV"}}, "failed": {"a barrier's change between two metals on one substrate": "an error of 0.44 eV, against a bar of 0.40 and 0.38 for predicting no change", "work of separation": "an error in a change of 1.04 J/m², against a bar of 0.45 and 0.54 for predicting no change"}}, "known_limit": "Against measurements of liquid metals on crystals with a gap, this method's works of separation did worse than predicting no change. They are those of ideal, clean faces, and can be many times the measured ones, above all on diamond, SiC and nitrides. Our DFT code often warns that a k-mesh, which is shifted off Γ, lacks the crystal's symmetry. For 107 bulk crystals with that warning, the HSE06 gaps were within 0.1 eV of VASP's. Its effect on the slabs is untested.", "warnings": ["Nothing tests how far the two crystals would react in time, or whether this interface could be grown. Other faces, endings or oxygen contents can give very different values."], "caution": "Some of these results are doubtful; see the notes after them.", "substrate": {"formula": "SrTe", "space_group": "Fm-3m", "lattice_lengths_A": [6.679, 6.679, 6.679], "face": "(100)", "cells_in_the_ending": 1, "outer_planes_before_relaxing": "SrTe, SrTe at 3.3 Å", "on_the_relaxed_bare_face": "each element's outermost atom lies at a depth of 0.0 Å for Te and 0.1 Å for Sr", "hse06_gap_eV": 2.2, "r2scan_rvv10_gap_without_spin_orbit_coupling_eV": 2.1, "spin_orbit_coupling_included": true, "bare_ionisation_energy_eV": 4.61, "bare_electron_affinity_eV": 2.42}, "film": {"formula": "PtSe2", "space_group": "P-3m1", "lattice_lengths_A": [3.73, 3.73, 5.346], "face": "(0001)", "cells_in_the_ending": 1, "outer_planes_before_relaxing": "Se, Pt at 1.3 Å, Se at 2.6 Å", "on_the_relaxed_bare_face": "each element's outermost atom lies at a depth of 0.0 Å for Se and 1.3 Å for Pt", "note": "The lattice lengths are the unstrained crystal's, and the bare levels the strained film's.", "bare_work_function_eV": 4.98}, "fit": "9 cells of PtSe₂(0001) on 5 of SrTe(100), with [1-100] along [001], in 111.5 Å² and 141 atoms; the film is strained by +3.4% and −0.5% in the plane and −1.9% along its normal", "values": {"electron_barrier_eV": 1.85, "hole_barrier_eV": 0.35, "work_of_separation_J_per_m2": 0.39, "shortest_distance_across_A": 3.43, "interface_dipole_eV": 0.71}, "standard_errors": {"electron_barrier_eV": 0.1, "hole_barrier_eV": 0.1, "interface_dipole_eV": 0.1}, "definitions": {"electron_barrier_eV": "The substrate's conduction edge less the Fermi level.", "hole_barrier_eV": "The Fermi level less the substrate's valence edge.", "work_of_separation_J_per_m2": "The energy to part the interface into two relaxed slabs, with the film still strained.", "shortest_distance_across_A": "The shortest distance between an atom of the substrate and one of the film.", "interface_dipole_eV": "How far joining raises the film's levels against the substrate's, from where a common vacuum level puts them.", "standard_errors": "Rough allowances for tied endings, a field in a slab, charge in r²SCAN's bands or a semimetal's gap on the k-mesh. They aren't statistical, and leave out the method's own error."}, "search": ["the learned potential PET-MAD, with D3's dispersion, relaxed 32 placings, and has a work of separation of 0.49 J/m² for this one", "SrTe ends, before relaxing and in one cell of its face, in SrTe, SrTe at 3.3 Å", "PtSe₂ ends, before relaxing and in one cell of its face, in Se, Pt at 1.3 Å, Se at 2.6 Å"], "other_endings": [], "bonding": "shortest distance across 3.43 Å (Se–Sr, the film's atom first); contacts within 1.17 times their covalent radii and 0.7 Å of both atoms' shortest: Se–Sr 6.3 per nm² at 3.43–3.67 Å", "structure": {"cell_A": [[4.723, 4.723, 0.0], [-14.169, 9.446, 0.0], [0.0, 0.0, 46.08]], "symbols": "Sr Te Sr Te Sr Te Sr Te Sr Te Sr Te Sr Te Sr Te Sr Te Sr Te Sr Te Sr Te Sr Te Sr Te Sr Te Sr Te Sr Te Sr Te Sr Te Sr Te Sr Te Sr Te Sr Te Sr Te Sr Te Sr Te Sr Te Sr Te Sr Te Sr Te Se Pt Se Se Pt Se Se Pt Se Se Pt Se Se Pt Se Se Pt Se Se Pt Se Se Pt Se Se Pt Se Se Pt Se Se Pt Se Se Pt Se Se Pt Se Se Pt Se Se Pt Se Se Pt Se Se Pt Se Se Pt Se Se Pt Se Se Pt Se Se Pt Se Se Pt Se Se Pt Se Se Pt Se Se Pt Se Se Pt Se Se Pt Se", "substrate_atoms": 60, "positions_from_the_learned_potential_A": [[-7.08, 11.81, 6.81], [-9.44, 9.45, 6.69], [-9.44, 9.45, 10.03], [-7.08, 11.81, 10.07], [-7.08, 11.81, 13.38], [-9.45, 9.45, 13.38], [-9.45, 9.45, 16.72], [-7.08, 11.81, 16.72], [-7.1, 11.79, 20.05], [-9.46, 9.43, 20.04], [-9.47, 9.41, 23.45], [-7.12, 11.77, 23.29], [-2.36, 7.09, 6.81], [-4.72, 4.73, 6.69], [-4.72, 4.73, 10.03], [-2.36, 7.09, 10.07], [-2.36, 7.08, 13.38], [-4.72, 4.72, 13.38], [-4.72, 4.72, 16.72], [-2.36, 7.08, 16.72], [-2.37, 7.08, 20.05], [-4.73, 4.72, 20.03], [-4.74, 4.71, 23.43], [-2.37, 7.08, 23.3], [-7.08, 7.09, 6.81], [-4.72, 9.45, 6.69], [-4.72, 9.45, 10.03], [-7.08, 7.09, 10.07], [-7.08, 7.08, 13.38], [-4.72, 9.45, 13.38], [-4.72, 9.45, 16.72], [-7.08, 7.08, 16.72], [-7.09, 7.08, 20.06], [-4.73, 9.44, 20.03], [-4.73, 9.43, 23.43], [-7.08, 7.07, 23.31], [-11.8, 11.81, 6.81], [-14.16, 9.45, 6.69], [-14.16, 9.45, 10.03], [2.36, 2.37, 10.07], [2.36, 2.36, 13.38], [-14.17, 9.45, 13.38], [0.0, 0.0, 16.72], [2.36, 2.36, 16.72], [-11.81, 11.81, 20.07], [4.72, 4.72, 20.03], [-9.45, 14.16, 23.42], [2.37, 2.37, 23.33], [-2.36, 2.36, 6.81], [0.0, 4.73, 6.69], [0.01, 4.73, 10.03], [-2.36, 2.37, 10.07], [-2.36, 2.36, 13.38], [0.0, 4.72, 13.38], [0.0, 4.72, 16.72], [-2.36, 2.36, 16.72], [-2.37, 2.35, 20.05], [-0.01, 4.71, 20.04], [-0.03, 4.69, 23.45], [-2.39, 2.33, 23.29], [-0.78, 1.94, 39.39], [4.45, 4.55, 38.12], [1.29, 1.38, 36.86], [-0.87, 1.87, 34.19], [4.37, 4.48, 32.92], [1.21, 1.31, 31.64], [-0.94, 1.78, 29.0], [4.28, 4.38, 27.74], [1.09, 1.2, 26.47], [-3.4, 4.56, 39.39], [-2.9, 2.45, 38.12], [-1.34, 4.01, 36.86], [-3.49, 4.49, 34.19], [-2.98, 2.38, 32.92], [-1.42, 3.94, 31.64], [-3.56, 4.42, 28.99], [-3.05, 2.3, 27.73], [-1.49, 3.89, 26.45], [0.27, 5.61, 39.39], [0.78, 3.5, 38.12], [2.33, 5.06, 36.86], [0.18, 5.54, 34.19], [0.69, 3.43, 32.92], [2.25, 4.99, 31.64], [0.11, 5.46, 28.98], [0.61, 3.35, 27.73], [2.15, 4.91, 26.45], [-6.03, 7.19, 39.39], [-5.52, 5.07, 38.12], [-3.96, 6.63, 36.86], [-6.12, 7.11, 34.19], [-5.6, 5.0, 32.92], [-4.04, 6.56, 31.64], [-6.2, 7.02, 29.0], [-5.68, 4.91, 27.73], [-4.13, 6.45, 26.45], [-2.36, 8.24, 39.39], [-1.85, 6.12, 38.12], [-0.29, 7.68, 36.86], [-2.44, 8.16, 34.19], [-1.93, 6.05, 32.92], [-0.37, 7.61, 31.64], [-2.53, 8.08, 28.99], [-2.0, 5.97, 27.72], [-0.41, 7.52, 26.44], [-8.65, 9.81, 39.39], [-8.14, 7.7, 38.12], [-6.59, 9.25, 36.86], [-8.74, 9.74, 34.19], [-8.23, 7.63, 32.92], [-6.67, 9.19, 31.64], [-8.81, 9.66, 28.98], [-8.3, 7.55, 27.72], [-6.76, 9.14, 26.44], [-4.98, 10.86, 39.39], [-4.47, 8.75, 38.12], [-7.64, 5.58, 36.86], [-5.07, 10.79, 34.19], [-4.56, 8.67, 32.92], [-7.72, 5.51, 31.64], [-5.13, 10.71, 28.99], [-4.64, 8.59, 27.73], [-7.83, 5.42, 26.46], [2.89, 2.99, 39.39], [-10.77, 10.32, 38.12], [-9.21, 11.88, 36.86], [2.81, 2.92, 34.19], [-10.85, 10.25, 32.92], [-9.29, 11.81, 31.64], [2.72, 2.82, 29.0], [-10.93, 10.16, 27.73], [-9.35, 11.7, 26.45], [-12.33, 8.76, 39.39], [-7.09, 11.37, 38.12], [-10.26, 8.2, 36.86], [-12.41, 8.69, 34.19], [-7.18, 11.3, 32.92], [-10.34, 8.14, 31.64], [-12.5, 8.61, 29.0], [-7.25, 11.23, 27.73], [-10.39, 8.07, 26.45]], "relaxed_positions_A": [[-7.08, 11.81, 6.81], [-9.44, 9.45, 6.69], [-9.44, 9.45, 10.03], [-7.08, 11.81, 10.07], [-7.08, 11.81, 13.38], [-9.45, 9.45, 13.38], [-9.45, 9.45, 16.72], [-7.08, 11.81, 16.72], [-7.08, 11.81, 20.03], [-9.45, 9.45, 20.06], [-9.45, 9.44, 23.39], [-7.1, 11.8, 23.32], [-2.36, 7.09, 6.81], [-4.72, 4.73, 6.69], [-4.72, 4.73, 10.03], [-2.36, 7.09, 10.07], [-2.36, 7.08, 13.38], [-4.72, 4.72, 13.38], [-4.72, 4.72, 16.72], [-2.36, 7.08, 16.72], [-2.36, 7.09, 20.05], [-4.72, 4.73, 20.06], [-4.71, 4.72, 23.41], [-2.36, 7.11, 23.36], [-7.08, 7.09, 6.81], [-4.72, 9.45, 6.69], [-4.72, 9.45, 10.03], [-7.08, 7.09, 10.07], [-7.08, 7.08, 13.38], [-4.72, 9.45, 13.38], [-4.72, 9.45, 16.72], [-7.08, 7.08, 16.72], [-7.08, 7.09, 20.05], [-4.72, 9.45, 20.06], [-4.72, 9.46, 23.41], [-7.06, 7.09, 23.37], [-11.8, 11.81, 6.81], [-14.16, 9.45, 6.69], [-14.16, 9.45, 10.03], [2.36, 2.37, 10.07], [2.36, 2.36, 13.38], [-14.17, 9.45, 13.38], [0.0, 0.0, 16.72], [2.36, 2.36, 16.72], [-11.8, 11.82, 20.05], [4.73, 4.73, 20.06], [-9.42, 14.19, 23.4], [2.39, 2.4, 23.39], [-2.36, 2.36, 6.81], [0.0, 4.73, 6.69], [0.01, 4.73, 10.03], [-2.36, 2.37, 10.07], [-2.36, 2.36, 13.38], [0.0, 4.72, 13.38], [0.0, 4.72, 16.72], [-2.36, 2.36, 16.72], [-2.36, 2.36, 20.04], [-0.0, 4.72, 20.06], [-0.01, 4.72, 23.39], [-2.36, 2.34, 23.32], [-0.79, 1.93, 39.32], [4.44, 4.54, 38.04], [1.27, 1.37, 36.78], [-0.88, 1.85, 34.12], [4.35, 4.46, 32.84], [1.19, 1.3, 31.57], [-0.95, 1.75, 28.99], [4.27, 4.37, 27.72], [1.09, 1.19, 26.44], [-3.42, 4.55, 39.32], [-2.91, 2.44, 38.04], [-1.35, 3.99, 36.78], [-3.5, 4.48, 34.12], [-2.99, 2.36, 32.84], [-1.43, 3.92, 31.57], [-3.58, 4.41, 28.98], [-3.07, 2.29, 27.73], [-1.49, 3.88, 26.43], [0.26, 5.6, 39.32], [0.77, 3.49, 38.04], [2.32, 5.04, 36.78], [0.17, 5.53, 34.12], [0.68, 3.41, 32.84], [2.24, 4.97, 31.57], [0.11, 5.45, 28.97], [0.6, 3.33, 27.73], [2.13, 4.9, 26.43], [-6.04, 7.17, 39.32], [-5.53, 5.06, 38.04], [-3.97, 6.62, 36.78], [-6.13, 7.1, 34.12], [-5.62, 4.99, 32.84], [-4.05, 6.55, 31.57], [-6.2, 7.0, 29.0], [-5.7, 4.9, 27.72], [-4.14, 6.43, 26.43], [-2.37, 8.22, 39.32], [-1.86, 6.11, 38.04], [-0.3, 7.67, 36.78], [-2.45, 8.15, 34.12], [-1.94, 6.04, 32.84], [-0.38, 7.6, 31.57], [-2.55, 8.07, 29.0], [-2.02, 5.96, 27.72], [-0.43, 7.51, 26.43], [-8.66, 9.8, 39.32], [-8.16, 7.68, 38.04], [-6.6, 9.24, 36.78], [-8.75, 9.72, 34.12], [-8.24, 7.61, 32.84], [-6.68, 9.17, 31.57], [-8.82, 9.66, 28.97], [-8.32, 7.53, 27.73], [-6.77, 9.12, 26.43], [-4.99, 10.85, 39.32], [-4.48, 8.73, 38.04], [-7.65, 5.57, 36.78], [-5.08, 10.77, 34.12], [-4.57, 8.66, 32.84], [-7.73, 5.5, 31.57], [-5.14, 10.69, 28.98], [-4.65, 8.58, 27.72], [-7.84, 5.41, 26.43], [2.88, 2.98, 39.32], [-10.78, 10.31, 38.04], [-9.22, 11.86, 36.78], [2.79, 2.9, 34.12], [-10.86, 10.24, 32.84], [-9.3, 11.8, 31.57], [2.7, 2.81, 29.0], [-10.94, 10.15, 27.73], [-9.37, 11.68, 26.43], [-12.34, 8.75, 39.32], [-7.11, 11.36, 38.04], [-10.27, 8.19, 36.78], [-12.42, 8.67, 34.12], [-7.19, 11.29, 32.84], [-10.35, 8.12, 31.57], [-12.52, 8.61, 28.99], [-7.27, 11.21, 27.73], [-10.4, 8.06, 26.43]], "largest_force_eV_per_A": 0.017}, "notes_on_the_results": {"warnings": ["PtSe₂ has few states at its Fermi level, which its faces, strain or doping can therefore move, and it's calculated without spin–orbit coupling. On this k-mesh its slab shows a gap of 0.19 eV, within which that level is unsure, and the standard errors allow half of it.", "The calculated cell of PtSe₂ differs in shape from its measured one by over 5%, so the fit and the strains may not be the real crystal's."]}, "run_times": ["structure search with the learned potential PET-MAD and D3 (141 atoms): 179 s on 16 vCPUs (AMD EPYC).", "r²SCAN+rVV10 potentials and edges of a bulk crystal in our DFT code (2 atoms): 7 s on 16 vCPUs (AMD EPYC).", "HSE06 band edges of a bulk crystal in our DFT code (2 atoms): 7 s on 16 vCPUs (AMD EPYC).", "r²SCAN+rVV10 relaxation of a slab in our DFT code, 3 runs (60 to 141 atoms): 43 to 929 s each on 16 vCPUs (AMD EPYC).", "r²SCAN+rVV10 single point of a slab in our DFT code (141 atoms): 1,128 s on 60 vCPUs (Intel Xeon).", "r²SCAN+rVV10 single point of a slab in our DFT code, 2 runs (60 to 81 atoms): 139 to 315 s each on 16 vCPUs (AMD EPYC, Intel Xeon)."]}